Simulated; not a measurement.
{"formula": "Co2MnO6", "space_group": "Cmce", "property": "relaxed structure and formation energy", "method": {"name": "r²SCAN+U+rVV10 (U = 2.3 eV on Co and 1.7 eV on Mn)", "program": "dft", "known_error": "On oxides and halides with a U in our tests, it missed measured formation enthalpies by 0.03 eV per atom and volumes by 2% on average. Its competing phases and elements may have used any of our builds. Put on one zero, their energies agreed within 0.13 meV per atom in nine of ten, but about one magnetic run in fifty ended in another state."}, "notes": ["A learned potential took the relaxation's first steps, and DFT finished it. No distortion of lower symmetry was looked for, except any that an order of spins or orbitals brings, so the crystal may be unstable against one.", "The hull is built from a list of measured and predicted phases of these elements, in the same method. Most of those were relaxed by a learned potential and then loosely by DFT, which in a few left the potential's cell as it was.", "The energies of the metals with a U, and of O₂, F₂ and Cl₂, each have a shift that is fitted to measured formation enthalpies.", "A label such as O1 counts that element's sites, in the structure's order.", "The formation energy is relative to Co's fitted energy, Mn's fitted energy and O₂'s fitted energy.", "In our tests on oxides, the gap in r²SCAN with a U missed measured ones by 0.5 eV on average, and was about as often too wide as too narrow.", "r²SCAN+U+rVV10 can choose the wrong magnetic order, or give one to a crystal that really has none."], "caution": "Some of these results are doubtful; see the notes after them.", "structure": {"cell": {"a": 8.486, "b": 4.877, "c": 8.888}, "sites": [["Co", "8d", 0.3334, 0, 0], ["Mn", "4a", 0, 0, 0], ["O", "8f", 0, 0.1626, 0.3943], ["O", "16g", 0.1683, 0.1682, 0.1053]], "relaxed_in": "r²SCAN+U+rVV10 (U = 2.3 eV on Co and 1.7 eV on Mn)", "before_relaxation": {"source": "a calculated one from the Materials Project", "space_group": "Cmce", "cell": {"a": 8.591, "b": 4.95, "c": 9.628}, "sites": [["Co", "8d", 0.3333, 0, 0], ["Mn", "4a", 0, 0, 0], ["O", "8f", 0, 0.1611, 0.4012], ["O", "16g", 0.1692, 0.1692, 0.0988]]}}, "values": {"formation_energy_eV_per_atom": -1.119, "energy_above_hull_meV_per_atom": 168, "band_gap_eV": 1.34, "gap_is_direct": false, "least_direct_gap_eV": 1.51, "density_g_per_cm3": 4.85, "volume_Å3_per_atom": 10.22, "magnetic_order": "ferrimagnetic", "kind_of_order_is_decided_in_this_method": false, "net_moment_μB_per_formula_unit": 3.0, "dimensions_of_bonding": 2, "is_polar": false, "nearest_neighbours_Å": {"Co–O": 1.87, "Mn–O": 1.89}, "neighbours": {"Co": "6 O at 1.87 Å [CoO₆ octahedron, angles 82 to 97°]", "Mn": "6 O at 1.89 Å [MnO₆ octahedron, angles 82 to 98°]", "O1": "2 Co at 1.87 Å and 1 Mn at 1.89 Å", "O2": "2 Co at 1.87 Å and 1 Mn at 1.89 Å"}, "shortest_distances_of_other_pairs_Å": {"Co–Mn": 2.82, "Co–Co": 2.82}, "lowest_mixture_of_other_formulas": [{"formula": "Co3O4", "space_group": "Fd-3m", "share_of_atoms": 0.518, "formation_energy_eV_per_atom": -1.294, "structure_is_from": "the Materials Project"}, {"formula": "MnO2", "space_group": "P4_2/mnm", "share_of_atoms": 0.333, "formation_energy_eV_per_atom": -1.849, "structure_is_from": "the Materials Project"}, {"formula": "O2", "share_of_atoms": 0.148}], "energy_above_that_mixture_meV_per_atom": 168}, "notes_on_the_results": {"notes": ["Through its 6 O, Co shares edges with 3 Co and 3 Mn. Through its 6 O, Mn shares edges with 6 Co.", "The strongest bonds, judged by their lengths, form layers, and the shortest contact between those is O–O at 2.92 Å.", "Another structure of this formula, one from the Materials Project in space group C2/m, lies 4 meV per atom below the crystal, which counts as a tie, and has nearly the same volume.", "The magnetic order is undecided, since the lowest states are too close to rank with confidence.", "The gap depends on the order: in r²SCAN+U+rVV10 and on the same k-points, another state, with opposed spins and no net moment, has a gap that is 0.06 eV wider.", "Occupations of the d shells' natural orbitals, out of 1 for each spin, with U = 2.3 eV on Co and 1.7 eV on Mn: Co, majority 0.99 × 3, 0.55 × 2 and minority 0.99 × 2, 0.43, 0.42, 0.15; Mn, majority 0.99 × 2, 0.98, 0.50 × 2 and minority 0.33 × 2, 0.11 × 2, 0.10.", "The electrons with a U may settle in several states, and this is the lowest that a search found in this cell.", "The band gap is indirect, from a point near k = (0.17, 0.4, 0) to a point near k = (0.96, 0.32, 0.04). Both edges of the gap belong to the majority spin. The least direct gap within one spin lies at a point near k = (0.01, 0.47, 0.03). Here k is in the reciprocal axes of the conventional cell."]}, "run_times": {"relaxation_and_ground_state": ["The learned potential PET-OMat, first guess at the structure, which DFT may not use (18 atoms): 12 s on 4 vCPUs (AMD EPYC).", "r²SCAN+U+rVV10 single point, 28 runs (18 atoms): from 9 s to 36 s (both of those: 48 k-points, spin-polarised) on 4 vCPUs (AMD EPYC), summing to 9.7 min.", "r²SCAN+U+rVV10 single point, 21 runs (spin-polarised, light settings): from 9 s (36 atoms, 24 k-points) to 22 s (36 atoms, 72 k-points) on 16 vCPUs (AMD EPYC), summing to 4.8 min.", "r²SCAN+U+rVV10 search for the lowest filling of the orbitals, 3 runs (18 atoms, 18 k-points, spin-polarised, light settings): 38 s to 3.1 min each on 4 vCPUs (AMD EPYC), summing to 5.3 min.", "r²SCAN+U+rVV10 relaxation, 11 runs (spin-polarised): from 12 s (18 atoms, 48 k-points, 2 steps) to 42 s (36 atoms, 120 k-points, 2 steps) on 16 vCPUs (AMD EPYC), summing to 5.0 min.", "r²SCAN+U+rVV10 single point with band energies, 3 runs (18 atoms, 240 k-points, spin-polarised): from 23 s (bands at 33 k-points) to 31 s (bands at 34 k-points) on 16 vCPUs (AMD EPYC), summing to 84 s.", "Together these used 4.0 vCPU-hours."]}}